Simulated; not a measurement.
{"formula": "Bi3Te2S", "space_group": "P-3m1", "property": "vacancy", "of": {"defect": "S vacancy", "charge": 0}, "method": {"name": "r²SCAN+rVV10 supercell, relaxed in a fixed cell", "program": "dft", "known_error": "In 25 pure metals the vacancy's energy was 0.3 eV from the measured one on average and up to 1.1 eV off; no alloy or metallic compound was checked, and of magnetic compounds only two oxides, whose O vacancies were 0.3 and 0.9 eV too high."}, "notes": ["It is in a supercell of 84 atoms that repeats every 11.4 Å.", "In the compound the chemical potential of S is at most its element's, and wherever it is lower, the vacancy costs less by as much.", "The values leave out spin–orbit coupling.", "The remaining notes are on the crystal's structure and ground state.", "The ground state's two gaps alone don't show whether spin–orbit coupling has inverted the bands."], "caution": "The crystal's structure or ground state is in some doubt; see the notes after the results.", "structure": {"cell": {"a": 4.317, "c": 24.045}, "sites": [["Bi", "2c", 0, 0, 0.1038], ["Bi", "2d", "1/3", "2/3", 0.2764], ["Bi", "2d", "1/3", "2/3", 0.5354], ["Te", "2c", 0, 0, 0.3502], ["Te", "2d", "1/3", "2/3", 0.8092], ["S", "2d", "1/3", "2/3", 0.0529]], "relaxed_in": "r²SCAN+rVV10", "starting_structure": "a calculated one from the Materials Project"}, "values": {"formation_energy_with_its_atom_put_in_its_element_eV": 1.76, "the_same_with_no_atom_moved_eV": 1.81, "element_as": "orthorhombic S₈ (space group Fddd)", "change_of_net_moment_muB": 0.0}, "ground_state": {"method": "r²SCAN+rVV10", "program": "dft", "energy_above_hull_meV_per_atom": 53, "magnetic_order": "none"}, "notes_on_the_results": {"notes": ["Relaxing moves the nearest atoms: 3 Bi by 0.02 Å inwards on average.", "A learned potential (PET-OMat) gave DFT its first guess, and found no other low minimum by pushing the atoms around this vacancy.", "The remaining notes are on the crystal's structure and ground state.", "Another structure of this formula, one built by analogy with a form of Bi₃Te₂Se, in space group P-3m1 too but with its atoms arranged differently, lies 48 meV per atom below the crystal.", "The ground state's bands, in r²SCAN+rVV10, touch or overlap only slightly, and that functional can close a real gap."]}, "run_times": {"this_property": ["The learned potential PET-OMat, relaxations of a supercell with a vacancy (83 atoms, 1 defect position): 32 s on 16 vCPUs (Intel Xeon).", "r²SCAN+rVV10 relaxation in a fixed cell, 2 runs (4 k-points, 5 steps): 62 s (83 atoms) and 72 s (84 atoms) on 16 vCPUs (AMD EPYC).", "r²SCAN+rVV10 single point, 5 runs: from 24 s (12 atoms, 168 k-points) to 3.2 min (83 atoms, 24 k-points) on 16 vCPUs (AMD EPYC), summing to 7.1 min.", "r²SCAN+rVV10 single point (12 atoms, 28 k-points): 11 s on 4 vCPUs (AMD EPYC).", "Together these used 2.6 vCPU-hours.", "Its runs, timed or not, include those on the perfect crystal, but not any shared ones behind its element's energy."]}}